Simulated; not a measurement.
{"formula": "Co2PdPt", "space_group": "Cmmm", "property": "magnetic ground state among collinear orders", "method": {"name": "r²SCAN", "program": "dft", "known_error": "On metals of V to Ni other than oxides and halides in our tests, it told rightly whether a magnet has a net moment or is an antiferromagnet in 82 of 96, made strong magnets' net moments 14% too large on average, and gave moments to 13 of 22 that have no magnetic order. Its competing phases and elements may have used any of our builds. Put on one zero, their energies agreed within 0.13 meV per atom in nine of ten, but about one magnetic run in fifty ended in another state."}, "notes": ["The moments are spins alone, and a site's is that within a sphere whose radius is about 0.4 of its atom's shortest bond.", "The values with spin–orbit coupling rest on a further run, with no atom moved and the spins started along c. All the others leave it out.", "Moments that are too large can reverse the polarisation's sign, as they do in iron.", "r²SCAN puts the magnetic metals Cr, Fe and Co too low in energy beside many of their compounds, so one that has been made can seem unstable, most of all where that element is among its competing phases.", "In our tests r²SCAN made most magnetic metals' net moments too large, a few by over half. A weak moment can be several times too large, and even a large one may not be real."], "caution": "Some of these results are doubtful; see the notes after them.", "structure": {"cell": {"a": 5.325, "b": 7.469, "c": 2.662}, "sites": [["Co", "4e", 0.25, 0.25, 0], ["Pd", "2c", 0.5, 0, 0.5], ["Pt", "2d", 0, 0, 0.5]], "relaxed_in": "r²SCAN", "starting_structure": "a calculated one from the Alexandria database"}, "values": {"magnetic_order": "ferromagnetic", "kind_of_order_is_decided_in_this_method": true, "net_moment_μB_per_formula_unit": 4.84, "magnetisation_T": 1.07, "site_moments_μB": {"Co": 2.19, "Pd": 0.37, "Pt": 0.39}, "spin_polarisation_at_fermi_level_percent": -56, "with_spin_orbit": {"sizes_of_spin_moments_μB": {"Co": 2.18, "Pd": 0.37, "Pt": 0.39}, "net_spin_moment_μB_per_formula_unit": 4.84}, "without_it_on_the_same_k_points": {"sizes_of_spin_moments_μB": {"Co": 2.19, "Pd": 0.37, "Pt": 0.39}, "net_spin_moment_μB_per_formula_unit": 4.84}, "list_of_orders": [{"order": "parallel spins", "energy_meV_per_magnetic_atom": 0}, {"order": "spins opposed in none of the Co–Co pairs at 2.66 Å and all at 3.74 Å", "energy_meV_per_magnetic_atom": 61}, {"order": "spins opposed in half of the Co–Co pairs at 2.66 Å and none at 3.74 Å", "energy_meV_per_magnetic_atom": 80}, {"order": "spins opposed in 1/4 of the Co–Co pairs at 2.66 Å and none at 3.74 Å", "energy_meV_per_magnetic_atom": 83}, {"order": "spins opposed in all of the Co–Co pairs at 2.66 Å and all at 3.74 Å", "energy_meV_per_magnetic_atom": 171}]}, "ground_state": {"method": "r²SCAN", "program": "dft", "energy_above_hull_meV_per_atom": 53}, "notes_on_the_results": {"notes": ["By their coarse meshes of k-points, the list's energies can be several meV off.", "The polarisation is averaged over about 0.1 eV, and is negative since it favours the minority spin.", "This is the lowest state found from 12 collinear starts. The list's distances and energies, per Co, are from rougher runs with fewer k-points, on the structure relaxed from parallel spins. With the two compared states relaxed and with the full k-points, the best other state lies 52 meV per Co higher. The list leaves out further states, from +90 up."]}}